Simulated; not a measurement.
{"formula": "YZn5", "space_group": "P6/mmm", "property": "surface energy and work function", "of": {"face": "(1 0 -1 0)", "terminations": ["half a plane of Zn, with 2 Zn at 0.76 Å beneath it as cut", "half a plane of Zn, with YZn at 1.52 Å beneath it as cut"]}, "method": {"name": "r²SCAN on a slab", "program": "dft", "known_error": "In our r²SCAN tests, work functions were 0.2 eV too low on average and up to 0.7 (37 faces of 16 crystals), and five elements' mean surface energies within 21% of measurement; compounds' are untested."}, "notes": ["The surface stress is rough: in our test on one face of a metal, it went from 0.8 to 1.9 N/m with the mesh and the thickness.", "The cut leaves half of one plane on each side, and a face that ends in a whole plane can have very different values.", "The cut breaks 29.9 Y–Zn (3.04 to 3.35 Å) and 29.9 Zn–Zn (2.56 to 3.04 Å) bonds per nm², for the two new faces together.", "The slab's two sides differ, so its energy and stress are their means, and any pair of numbers is in the order of the terminations.", "The slab is bare and stoichiometric. A learned potential (PET-OMat) chose its cut and starting positions, from which r²SCAN relaxed it, with its middle held. A reconstruction may have been missed, and no other thickness was tried."], "values": {"mean_surface_energy_J_per_m2": 1.39, "work_function_eV": [4.39, 4.06], "mean_tensile_surface_stress_averaged_over_directions_N_per_m": 1.0, "outer_atoms_move_out_from_slab_middle_A": [{"Zn": -0.21}, {"Zn": -0.17}]}, "structure": {"cell": {"a": 5.274, "c": 4.122}, "sites": [["Y", "1a", 0, 0, 0], ["Zn", "2c", "1/3", "2/3", 0], ["Zn", "3g", 0.5, 0, 0.5]], "relaxed_in": "r²SCAN", "starting_structure": "a calculated one from the Materials Project", "slab": {"atoms": 36, "thickness_A": 13.7, "surface_cell": {"a": 6.69, "b": 6.69, "gamma": 76.0}}}, "ground_state": {"method": "r²SCAN", "program": "dft", "energy_above_hull_meV_per_atom": 0, "magnetic_order": "none"}, "notes_on_the_results": {"notes": ["Another cut of this face gives 1.33 J/m², as the mean of its two sides."]}, "run_times": {"this_property": ["The learned potential PET-OMat, first guess at the structure, which DFT may not use (6 atoms): 9 s on 4 vCPUs (Intel Xeon).", "The learned potential PET-OMat, screening and relaxations of candidate slabs, 3 runs (at most 112 atoms): from 30 s (1 face) to 4.9 min (12 faces) on 16 vCPUs, summing to 6.1 min.", "r²SCAN relaxation in a fixed cell, 5 runs (cell with vacuum): from 19 s (24 atoms, 49 k-points, 4 steps) to 1.8 min (60 atoms, 24 k-points, 5 steps) on 16 vCPUs (AMD EPYC), summing to 4.7 min.", "r²SCAN single point, 7 runs: from 20 s (24 atoms, 121 k-points, cell with vacuum) to 3.0 min (60 atoms, 54 k-points, cell with vacuum) on 16 vCPUs (AMD EPYC), summing to 7.7 min.", "r²SCAN single point, 3 runs (6 atoms): from 14 s (1,936 k-points) to 48 s (2,310 k-points) on 4 vCPUs (AMD EPYC), summing to 93 s.", "Together these used 5.1 vCPU-hours.", "These runs were for 5 cuts of its faces together."]}}